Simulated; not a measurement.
{"formula": "Ca4Al6O13", "space_group": "I-43m", "property": "point defect", "of": {"defect": "La on Ca's site"}, "method": {"name": "HSE06 supercell at one k-point, with the atoms held where r²SCAN left them after a search in PBEsol, and corrected for its size", "program": "VASP 6.6.1, with our DFT code for the band gap and the permittivities, and pydefect 0.10.1 for the correction", "known_error": "Twenty donors' levels were 0.13 eV from measured ones on average, but the eight deeper than 0.1 eV were 0.3 off and the worst 1.2."}, "notes": ["Charges from +1 to −1 were calculated, in a supercell of 92 atoms whose images lie 12.4 Å apart. There, at one mean-value k-point, away from Γ, VASP relaxed eight defect structures with PBEsol, and then, with r²SCAN, the best at each charge that the defect held. A relaxation stops, often at its first step in the second functional, once it is predicted to gain under 4 meV more in the first or 8 meV in the second, and that gain is counted. One that runs out of steps may have up to 50 meV left. The size correction (after Kumagai and Oba) uses a static permittivity of 6.4.", "Only the nearest neighbours are listed, so longer bonds may be left out.", "The remaining notes are on the crystal's structure and ground state.", "The gap in r²SCAN is typically 20 to 30% too narrow, by our tests."], "caution": "Some of these results are doubtful; see the notes after them.", "values": {"host_band_gap_eV": 5.56, "stable_charges": null, "transition_levels": [{"charges": "+1/0", "above_valence_band_eV": null, "below_conduction_band_eV": null}]}, "structure": {"cell": {"a": 8.795}, "sites": [["Ca", "8c", 0.1538, 0.1538, 0.1538], ["Al", "12d", 0.25, 0.5, 0], ["O", "2a", 0, 0, 0], ["O", "24g", 0.1397, 0.1397, 0.4101]], "relaxed_in": "r²SCAN", "starting_structure": "a calculated one from the Materials Project"}, "ground_state": {"method": "r²SCAN", "program": "our DFT code", "energy_above_hull_meV_per_atom": 38, "magnetic_order": "none"}, "notes_on_the_results": {"notes": ["VASP then ran HSE06 on two of the defect's structures and on the perfect cell, with the atoms held. Those are the states that were stable in r²SCAN or might become so, and the hybrid hasn't tested any other charge. The valence-band top is the perfect cell's highest level, moved by r²SCAN's step from its k-point to the true top, and the gap of 5.6 eV is HSE06's by our DFT code.", "The study in r²SCAN has these doubts. At a charge of 0 the electron settles on La, whose empty 4f levels r²SCAN puts too low, so that charge's energy and levels aren't settled. The hybrid ran only on its structures, so a level beside a charge of 0 isn't settled here either.", "As the Fermi level rises through the gap, the defect's charge seems to go from +1 to 0. (+1/0) isn't settled: at a charge of 0, the study in r²SCAN, with self-interaction taken out, traps its electron, and the hybrid binds it less than that study does, and by under 0.6 eV if at all, on a structure from that study. It isn't known whether the defect can turn negative.", "Counting from the valence-band top, the study from r²SCAN's energies, in the same gap, has (+1/0) at 4.89 eV. That study's energy at a charge of 0 isn't plain r²SCAN's, whose self-interaction tends to spread a carrier. The trapped electron's energy is taken from its orbital, as calculated in the same structure without that carrier. Not all of that study's levels are settled.", "At a charge of +1, it has 4 O at 2.30 to 2.32 Å, where Ca had 4 O at 2.26 to 2.34 Å.", "With self-interaction taken out, the study in r²SCAN traps an electron 0.67 eV from the conduction-band bottom, at a charge of 0. Methods can differ by half an eV or more on such a carrier, even on one structure.", "Where La has a partly filled d or f shell, its levels are less sure, since its structures and spins are r²SCAN's, and a hybrid too can misplace such a shell. At a charge of −1 the extra electrons spread widely from each of the search's usual starting structures that settled in PBEsol, whose conduction band lies too low. So four distorted starting structures were relaxed again at a k-point where that band lies 0.53 eV higher. None gave a settled structure with those electrons localised in the gap. A DX centre isn't ruled out.", "These further numbers aren't settled. A state at a charge of 0 isn't counted, since a carrier is bound less than in r²SCAN with its self-interaction taken out. If it is counted, then by HSE06's own states, at +1 and 0, (+1/0) lies 0.24 eV inside the conduction band.", "No starting structure put a second electron into the first one's distortion, so a state with two may lie lower than any here, which would deepen its level or add one.", "HSE06 often makes so wide a gap too narrow, by a few tenths of an eV or, in the widest, by over 2 eV, so levels may lie further from one edge or both than is given, and one just inside the true gap may be missed.", "The remaining notes are on the crystal's structure and ground state.", "Learned potentials relaxed some other structures of this formula and put them higher, and DFT didn't calculate them, so one may still be lower."]}, "run_times": {"this_property": ["Our DFT code, r²SCAN single point (23 atoms, 3×3×3 k-mesh): 8 s on 4 vCPUs (AMD EPYC).", "Our DFT code, HSE06 single point with band energies (23 atoms, 3×3×3 k-mesh, bands at 1 k-point): 30 s on 16 vCPUs (AMD EPYC).", "Our DFT code, r²SCAN single point with band energies (23 atoms, 4×4×4 k-mesh, bands at 4 k-points): 10 s on 4 vCPUs (AMD EPYC).", "Our DFT code, r²SCAN DFPT Γ-point phonons, permittivity and Born charges with their ground state (23 atoms, 3×3×3 k-mesh, further k-points of its own for the field's response): 35 s on 16 vCPUs (AMD EPYC).", "pydefect, finite-size charge corrections, 12 runs: 2 to 4 s each on 4 vCPUs (AMD EPYC), summing to 33 s.", "Its runs, timed or not, include those on the perfect crystal, and the semilocal search for the defect's structures."]}}